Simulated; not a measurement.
{"material": "amorphous SiO₂/largely crystalline HfO₂ with an oxide layer of 50% Sr and 50% Zr", "family": "dipole layers between amorphous silica and largely crystalline hafnia", "design": {"dopant": "Zr", "codopant": "Sr", "share": 50}, "added_cations_1e14_per_cm2": {"Sr": 3.63, "Zr": 3.63}, "method": "Learned potentials made this structure. NEP89 quenched the two films, and PET-MAD relaxed them, and then, with every mass set to 25 u, melted the middle of the stack at 5000 K, held it at 3200 K for 4.5 ps, cooled it to 1400 K in 9 ps and then to 100 K, and relaxed it. r²SCAN at 500 eV (PAW, Γ point, dipole correction) then relaxed it for up to 12 steps, towards 0.12 eV/Å. Atoms tagged 0 stayed where the potentials put them, and those tagged 2 moved as one body. The undoped stacks' and crystalline oxides' values were calculated beforehand in the DFT code, with the same PAW files. A threshold shift is the vacuum step of a blank, which is the same stack with a layer of HfO₂, less this stack's.", "check_against_measurements": "This method missed its check: for six elements, differences between mean shifts were 0.32 V off, where 0.25 was allowed and predicting no change gives 0.44. That supports a large change's direction, and not its size. The other quantities are unchecked. Measured with Sr alone, in other stacks: the most negative of five caps of unknown dose (Kirsch et al., Applied Physics Letters, 2008), whose shifts were 0.25 to 0.6 V in size (Sivasubramani et al., VLSI Symposium 2007). No measured shift was compared for Zr.", "limits": "There is no silicon channel, gate metal or fixed charge, and the layer was put at the interface by hand. The potentials have no explicit long-range electrostatics. PET-MAD's energies favour large dipoles more than r²SCAN's do, so it probably exaggerates differences between layers. The slab's free faces can set its gap. The melt's height is fixed by an assumed volume for each oxide, which the added thickness mostly repeats.", "note": "This is one small glass. Its step scatters from glass to glass by 0.6 to 1.2 V, depending on the layer, so only the mean of many is a prediction. A state's shares are as the DFT code divides it among the atoms, and another division would give other shares.", "zero_of_the_shifts": "The blank only adds HfO₂ to HfO₂, which should shift nothing, yet its vacuum step lies 0.26 ± 0.05 V from that of the stack with no layer, for an unknown cause. So the zero of these shifts is unsure by about that much, and those from the blank were mostly more negative than the measured ones.", "threshold_shift_of_all_cells_V": {"mean": -0.602, "standard_error": 0.078, "cells": 128, "mean_from_the_stack_with_no_layer": -0.338}, "r2SCAN": {"vacuum_step_hafnia_less_silica_eV": -1.477, "slab_gap_eV": 3.243, "highest_filled_state_shares": {"O": 0.95, "Si": 0.04, "Hf": 0.0, "Zr": 0.0, "Sr": 0.01}, "lowest_empty_state_shares": {"O": 0.39, "Si": 0.0, "Hf": 0.61, "Zr": 0.0, "Sr": 0.0}, "threshold_shift_V": -0.024, "largest_force_left_eV_per_angstrom": 0.121, "dopants": {"Sr": {"effective_coordination_number": 5.65, "oxygen_bond_angstrom": 2.503, "share_of_its_oxygens_on_Si": 0.65, "share_of_its_oxygens_on_Hf": 0.3}, "Zr": {"effective_coordination_number": 5.05, "oxygen_bond_angstrom": 2.088, "share_of_its_oxygens_on_Si": 0.5, "share_of_its_oxygens_on_Hf": 0.39}}, "Si_O_Si_bridges": 41, "oxygens_on_one_Si": 14, "O_O_bonds": 0}, "structure_from_the_learned_potentials": {"cell_angstrom": [10.5, 10.5, 29.0], "elements": "O Si O O O O Si O O O Si O O O Si O O Si O Si O Si O O O Si O Si Si O Si Si O O O O Si O O O O O Si O O O O O Si Si Si Si O O O O O O O O Si O O Si Si Si O O Si O Si O O Hf O Hf Hf Hf Hf O Hf O Hf Hf O O Hf O Hf O Hf O Hf O O Hf O O O Hf O Hf O O O O O O O O O O Hf O O O O O O O O O O O Hf Hf Hf O Hf O O Hf O O O O Hf O Hf O Hf O O O Zr O O O Zr Zr O Zr Sr O Sr O O O O O Sr O Sr O", "tags": "01010000100110100100010101110100001000111101111011010101101111101001001111221122122112121211222211111221222112212122211112221221111212111222212111111111111111111111", "positions_angstrom": [[2.121, 7.28, 5.219], [8.715, 8.768, 12.462], [10.264, 1.556, 7.954], [5.037, 3.354, 13.377], [2.691, 8.242, 7.709], [8.355, 8.876, 6.774], [4.831, 10.38, 6.103], [0.05, 10.174, 5.994], [8.305, 10.237, 11.846], [6.27, 8.581, 8.342], [0.687, 0.964, 6.731], [1.287, 0.935, 11.908], [1.521, 2.563, 9.822], [10.127, 7.461, 5.59], [0.905, 7.856, 11.437], [0.096, 8.623, 8.006], [5.405, 4.219, 6.369], [5.904, 4.942, 9.985], [1.073, 3.748, 7.559], [0.381, 2.865, 8.714], [3.674, 9.359, 5.525], [8.205, 2.862, 10.097], [3.021, 3.514, 5.696], [9.33, 8.956, 13.917], [0.8, 4.905, 5.235], [4.073, 3.699, 12.14], [0.664, 4.359, 16.556], [4.569, 6.585, 14.849], [0.868, 6.426, 5.803], [4.749, 4.154, 10.754], [1.425, 3.586, 5.984], [3.498, 0.993, 8.326], [4.831, 1.484, 5.629], [4.603, 10.494, 7.696], [7.427, 7.795, 12.511], [6.742, 6.724, 6.612], [9.913, 8.779, 6.544], [4.023, 2.496, 7.928], [3.208, 0.607, 9.875], [3.066, 6.688, 14.208], [3.411, 0.154, 13.484], [7.145, 3.978, 9.659], [6.857, 8.356, 6.856], [3.721, 7.052, 11.574], [2.89, 4.688, 12.581], [9.608, 3.43, 9.534], [6.438, 6.076, 11.018], [1.055, 6.288, 7.422], [2.806, 6.307, 12.603], [6.862, 6.292, 12.577], [1.317, 7.613, 8.312], [1.846, 10.378, 13.07], [0.813, 2.128, 5.581], [0.982, 10.287, 14.394], [2.126, 0.716, 7.473], [3.379, 2.308, 11.773], [0.988, 1.648, 16.758], [6.137, 9.443, 5.86], [7.613, 1.357, 9.699], [1.422, 7.51, 9.914], [2.294, 1.609, 10.857], [8.233, 2.407, 11.712], [1.17, 6.551, 12.394], [5.452, 5.758, 6.983], [7.409, 0.976, 11.298], [3.242, 7.932, 6.191], [4.287, 6.706, 6.376], [9.818, 8.145, 11.431], [4.372, 2.923, 6.385], [5.309, 5.519, 8.589], [10.452, 2.882, 16.469], [7.774, 5.153, 13.288], [6.618, 2.402, 14.998], [7.835, 5.975, 18.129], [2.669, 3.43, 21.76], [4.419, 4.845, 22.245], [4.463, 5.854, 18.296], [9.666, 3.565, 19.587], [4.418, 10.092, 22.259], [6.173, 5.957, 21.965], [6.186, 8.384, 19.645], [9.668, 3.427, 21.764], [0.918, 4.842, 22.245], [2.663, 8.395, 19.556], [4.85, 5.398, 15.921], [2.668, 0.705, 21.963], [9.621, 8.522, 19.607], [4.418, 8.718, 23.731], [1.159, 0.695, 18.507], [7.915, 3.469, 23.718], [4.502, 0.455, 18.152], [3.138, 1.782, 18.793], [9.67, 2.176, 23.347], [2.668, 8.678, 21.775], [4.415, 3.473, 23.716], [0.92, 10.09, 22.259], [9.792, 2.951, 15.011], [7.892, 7.318, 19.921], [0.852, 7.389, 19.339], [1.046, 6.036, 17.703], [6.31, 9.768, 18.048], [7.921, 4.842, 22.249], [0.918, 6.276, 23.776], [7.919, 9.903, 20.027], [4.419, 1.034, 23.776], [6.166, 3.432, 21.762], [6.166, 8.68, 21.776], [0.925, 4.652, 20.179], [7.88, 4.66, 20.064], [0.919, 1.032, 23.777], [0.922, 3.471, 23.716], [0.771, 2.223, 19.697], [2.669, 7.423, 23.355], [4.648, 0.254, 16.156], [7.924, 6.276, 23.779], [9.668, 0.699, 21.968], [6.171, 0.705, 21.965], [2.906, 7.206, 17.76], [7.695, 7.886, 15.614], [6.035, 1.76, 18.436], [9.874, 10.161, 18.259], [9.67, 5.955, 21.961], [9.667, 8.676, 21.774], [4.419, 6.278, 23.775], [6.35, 3.328, 19.672], [7.917, 10.09, 22.261], [6.169, 2.18, 23.346], [9.72, 5.275, 18.429], [2.516, 3.477, 19.68], [8.097, 2.146, 19.827], [6.515, 10.29, 14.194], [2.67, 2.181, 23.345], [4.455, 9.815, 19.975], [2.668, 5.957, 21.96], [8.206, 10.435, 16.362], [0.506, 7.259, 16.123], [7.976, 0.701, 18.38], [7.919, 1.031, 23.781], [9.67, 7.423, 23.355], [0.919, 8.718, 23.731], [6.171, 7.426, 23.356], [4.384, 7.193, 19.877], [7.914, 8.717, 23.732], [4.436, 4.35, 20.055], [5.192, 1.188, 13.864], [9.33, 2.58, 17.701], [1.032, 9.808, 20.157], [2.699, 4.754, 18.154], [6.569, 4.352, 14.952], [9.391, 8.69, 16.03], [7.881, 5.151, 16.185], [6.339, 9.337, 15.921], [9.989, 5.348, 14.542], [4.821, 8.04, 15.438], [4.619, 8.519, 9.894], [9.012, 7.736, 17.802], [2.634, 9.822, 18.033], [5.59, 6.171, 13.628], [5.939, 0.958, 11.909], [6.083, 7.162, 17.986], [2.589, 8.959, 15.717], [6.164, 4.617, 18.172], [8.835, 1.056, 14.161], [1.786, 9.028, 12.105]]}, "structure_after_r2SCAN": {"cell_angstrom": [10.5, 10.5, 29.0], "elements": "O Si O O O O Si O O O Si O O O Si O O Si O Si O Si O O O Si O Si Si O Si Si O O O O Si O O O O O Si O O O O O Si Si Si Si O O O O O O O O Si O O Si Si Si O O Si O Si O O Hf O Hf Hf Hf Hf O Hf O Hf Hf O O Hf O Hf O Hf O Hf O O Hf O O O Hf O Hf O O O O O O O O O O Hf O O O O O O O O O O O Hf Hf Hf O Hf O O Hf O O O O Hf O Hf O Hf O O O Zr O O O Zr Zr O Zr Sr O Sr O O O O O Sr O Sr O", "tags": "01010000100110100100010101110100001000111101111011010101101111101001001111221122122112121211222211111221222112212122211112221221111212111222212111111111111111111111", "positions_angstrom": [[2.121, 7.28, 5.219], [9.015, 8.869, 12.106], [10.264, 1.556, 7.954], [5.27, 3.181, 13.333], [2.691, 8.242, 7.709], [8.355, 8.876, 6.774], [4.831, 10.38, 6.103], [0.05, 10.174, 5.994], [8.499, 10.109, 11.191], [6.27, 8.581, 8.342], [0.687, 0.964, 6.731], [1.474, 1.026, 12.046], [1.472, 2.569, 9.867], [10.127, 7.461, 5.59], [1.189, 7.853, 11.348], [0.096, 8.623, 8.006], [5.405, 4.219, 6.369], [6.105, 4.995, 9.869], [1.073, 3.748, 7.559], [0.381, 2.865, 8.714], [3.674, 9.359, 5.525], [8.169, 2.801, 9.827], [3.021, 3.514, 5.696], [9.831, 9.441, 13.347], [0.8, 4.905, 5.235], [4.328, 3.704, 12.147], [1.517, 4.552, 16.026], [5.253, 6.687, 14.484], [0.868, 6.426, 5.803], [5.136, 4.276, 10.899], [1.425, 3.586, 5.984], [3.498, 0.993, 8.326], [4.831, 1.484, 5.629], [4.603, 10.494, 7.696], [7.796, 7.834, 12.374], [6.742, 6.724, 6.612], [9.913, 8.779, 6.544], [4.023, 2.496, 7.928], [3.193, 0.63, 9.873], [3.688, 6.823, 14.055], [3.765, 0.116, 13.269], [7.144, 3.903, 9.323], [6.857, 8.356, 6.856], [4.066, 7.099, 11.421], [3.227, 4.769, 12.63], [9.604, 3.459, 9.488], [6.949, 6.108, 10.694], [1.055, 6.288, 7.422], [3.226, 6.383, 12.52], [7.383, 6.287, 12.237], [1.317, 7.613, 8.312], [2.184, 10.348, 12.972], [0.813, 2.128, 5.581], [1.491, 10.069, 14.4], [2.126, 0.716, 7.473], [3.519, 2.456, 11.583], [1.984, 1.884, 16.185], [6.137, 9.443, 5.86], [7.642, 1.323, 9.317], [1.615, 7.392, 9.862], [2.362, 1.684, 10.856], [8.117, 2.268, 11.419], [1.584, 6.669, 12.408], [5.452, 5.758, 6.983], [7.444, 0.79, 10.872], [3.242, 7.932, 6.191], [4.287, 6.706, 6.376], [10.093, 7.99, 11.252], [4.372, 2.923, 6.385], [5.309, 5.519, 8.589], [11.38, 3.048, 15.894], [8.341, 5.162, 12.9], [7.32, 2.531, 14.606], [8.712, 6.288, 17.57], [3.568, 3.711, 21.194], [5.318, 5.125, 21.679], [5.337, 6.094, 17.798], [10.552, 3.821, 19.008], [5.318, 10.372, 21.693], [7.072, 6.237, 21.399], [7.073, 8.655, 19.1], [10.567, 3.708, 21.198], [1.818, 5.123, 21.679], [3.522, 8.641, 19.041], [5.574, 5.584, 15.62], [3.568, 0.985, 21.397], [10.507, 8.806, 19.034], [5.317, 8.999, 23.165], [2.053, 0.968, 17.957], [8.814, 3.75, 23.152], [5.388, 0.709, 17.652], [4.04, 2.041, 18.268], [10.569, 2.457, 22.781], [3.567, 8.959, 21.209], [5.314, 3.753, 23.15], [1.819, 10.371, 21.693], [10.674, 3.059, 14.461], [8.757, 7.58, 19.37], [1.718, 7.651, 18.793], [1.921, 6.229, 17.18], [7.169, 10.026, 17.5], [8.82, 5.123, 21.683], [1.817, 6.557, 23.21], [8.812, 10.184, 19.454], [5.318, 1.314, 23.21], [7.065, 3.713, 21.195], [7.065, 8.96, 21.21], [1.814, 4.936, 19.583], [8.782, 4.924, 19.514], [1.818, 1.313, 23.211], [1.821, 3.752, 23.15], [1.669, 2.496, 19.144], [3.568, 7.704, 22.789], [5.386, 0.407, 15.637], [8.823, 6.557, 23.213], [10.568, 0.98, 21.402], [7.07, 0.986, 21.399], [3.773, 7.443, 17.271], [8.666, 8.023, 15.071], [6.911, 2.027, 17.88], [10.782, 10.44, 17.676], [10.569, 6.235, 21.395], [10.566, 8.957, 21.208], [5.318, 6.558, 23.209], [7.252, 3.593, 19.124], [8.816, 10.371, 21.695], [7.068, 2.461, 22.78], [10.568, 5.539, 17.848], [3.408, 3.733, 19.131], [8.99, 2.422, 19.242], [7.189, 10.421, 13.762], [3.569, 2.462, 22.779], [5.366, 10.116, 19.45], [3.567, 6.237, 21.394], [9.024, 10.634, 15.823], [1.319, 7.45, 15.659], [8.865, 0.961, 17.796], [8.818, 1.312, 23.215], [10.57, 7.703, 22.789], [1.818, 8.998, 23.165], [7.07, 7.706, 22.79], [5.291, 7.489, 19.349], [8.813, 8.997, 23.166], [5.322, 4.628, 19.508], [5.644, 1.122, 13.672], [10.273, 2.752, 17.143], [1.91, 10.076, 19.602], [3.598, 4.979, 17.597], [7.222, 4.441, 14.635], [10.371, 9.015, 15.43], [8.649, 5.284, 15.696], [7.278, 9.35, 15.464], [10.595, 5.491, 14.155], [5.697, 8.161, 14.861], [4.872, 8.902, 10.084], [9.856, 8.078, 17.26], [3.529, 10.073, 17.554], [6.094, 6.034, 13.246], [5.989, 0.577, 11.48], [6.944, 7.47, 17.386], [3.476, 9.051, 15.374], [7.055, 4.908, 17.668], [9.315, 1.389, 13.58], [2.034, 9.121, 11.878]]}, "run_times": ["melt and quench of 2 cells with the learned potential PET-MAD, 64 runs (164 atoms): 3,184 to 4,962 s each on 4 vCPUs (AMD EPYC, Intel Xeon).", "r²SCAN relaxation, 128 runs (164 atoms): 120 to 1,260 s each on 16 vCPUs (AMD EPYC, Intel Xeon).", "HSE06 single point, 4 runs (164 atoms): 461 to 1,024 s each on 16 vCPUs (AMD EPYC, Intel Xeon)."]}